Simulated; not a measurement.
{"formula": "HfO2", "space_group": "Pnma", "property": "point defect", "of": {"defect": "Nb on Hf's site"}, "method": {"name": "r²SCAN supercell at one k-point, searched from several starting structures in PBEsol, relaxed in VASP, given its energies by single points in our DFT code, corrected for its size, and set against HSE06's band edges", "program": "VASP 6.6.1 for the supercells' structures, with our DFT code for their energies, our DFT code for the band edges and the permittivity, and pydefect 0.10.1 for the correction", "known_error": "Twenty donors' levels were 0.15 eV from measured ones on average, but the seven deeper than 0.1 eV were 0.4 off and the worst 1.4; formation energies were 0.5 eV off for Schottky and Frenkel pairs, nearly all in halides, and a like calculation of neutral oxygen vacancies was 0.8 eV off. All those tests but the oxygen vacancies' had VASP's energies for the supercells, and not our DFT code's. The cells weren't relaxed again in our DFT code, which would usually change the energies only slightly. A capture's relaxation and emission peak are more sensitive to that."}, "notes": ["Charges from +1 to −3 were calculated, in a supercell of 96 atoms whose images lie 10.8 Å apart. There, at one mean-value k-point, away from Γ, VASP relaxed 20 defect structures with PBEsol, and then, with r²SCAN, the best at each charge that the defect held. A relaxation stops, often at its first step in the second functional, once it is predicted to gain under 4 meV more in the first or 8 meV in the second, and that gain is counted. One that runs out of steps may have up to 50 meV left. The size correction (after Kumagai and Oba) uses a static permittivity of 25 to 27 by axis.", "The remaining notes are on the crystal's structure and ground state.", "The gap in r²SCAN is typically 20 to 30% too narrow, by our tests."], "caution": "Some of these results are doubtful; see the notes after them.", "structure": {"cell": {"a": 5.541, "b": 3.317, "c": 6.468}, "sites": [["Hf", "4c", 0.2479, 0.25, 0.109], ["O", "4c", 0.3602, 0.25, 0.4244], ["O", "4c", 0.4775, 0.25, 0.8404]], "relaxed_in": "r²SCAN", "starting_structure": "a calculated one from the Materials Project"}, "values": {"host_band_gap_eV": 4.98, "stable_charges": [1, 0, -1], "further_charges_may_be_stable": true, "transition_levels": [{"charges": "+1/0", "above_valence_band_eV": 3.83, "below_conduction_band_eV": 1.15}, {"charges": "0/-1", "above_valence_band_eV": 4.23, "below_conduction_band_eV": 0.75}], "formation_energy_with_fermi_level_at_valence_band_top_eV": {"+1": -2.72, "0": 1.1, "-1": 5.33, "-2": 10.67, "-3": 16.29}, "formation_energy_with_fermi_level_in_mid_gap_eV": -0.23, "growth_for_these_energies": {"favours_the_defect": "most", "chemical_potentials_from_elements_at_0_K_eV": {"Nb": -1.34, "Hf": -4.02}, "in_equilibrium_with": ["solid NbO₂ from the Materials Project"]}, "unpaired_electrons": {"+1": 0, "0": 1, "-1": 2}, "capture_of_a_carrier": {"charge_before": 0, "captures": "hole", "zero_phonon_line_eV": 3.83, "relaxation_energy_eV": 0.94, "mean_phonon_energy_meV": 61, "huang_rhys_factor": 15.4, "classical_barrier_to_nonradiative_capture_eV": 2.23, "emission_peak_if_radiative_eV": 2.89, "emission_width_at_300_K_eV": 0.62}}, "ground_state": {"method": "r²SCAN", "program": "our DFT code", "energy_above_hull_meV_per_atom": 116, "magnetic_order": "none"}, "notes_on_the_results": {"notes": ["Aligned by the mean electrostatic potential, HSE06's valence-band top lies 0.70 eV below r²SCAN's, and its conduction-band bottom 0.35 eV above r²SCAN's, whose gap is 3.93 eV with the supercell's settings. These values leave out spin–orbit coupling, which narrows the ground state's gap by 0.05 eV. Unless it is said below, a deep level stays put while those edges move, so its depth changes by that edge's shift.", "The formation energies and levels are from single points in our DFT code with r²SCAN, at the same k-point, on the structures that VASP relaxed: the perfect cell's and the defect's at charges of +1, 0, −1, −2 and −3. The elements' energies are our DFT code's too, as the chemical potentials are. The structures, the spins, the orbitals that decide which states count and the relaxation that follows a capture are VASP's. So are r²SCAN's own gap and band edges above, and the energy by which the perfect crystal traps a carrier, which therefore compares only roughly with the energies here.", "At a charge of +1, it has 9 O at 2.09 to 2.50 Å, where Hf had 9 O at 2.13 to 2.56 Å. At a charge of 0, with one unpaired electron and 87% of the atoms' spin on one Nb, it has 8 O at 2.06 to 2.64 Å, where Hf had 9 O at 2.13 to 2.56 Å (of which 1 O is now 2.89 Å away). At a charge of −1, with two unpaired electrons and 84% of the atoms' spin on one Nb, it has 7 O at 2.06 to 2.29 Å, where Hf had 9 O at 2.13 to 2.56 Å (of which 2 O are now 2.92 Å away).", "At a charge of 0 the defect can capture a hole from the valence-band top, which frees 3.83 eV. The atoms then move, by 3.1 amu^½ Å in mass-weighted distance, and give 0.94 eV to phonons, so the emission peaks at 2.89 eV. Of that relaxation, 0.31 eV is the correction for the cell's size, mostly for the ions' polarisation beyond it. The motion and its forces are only those within the cell. By the forces that set off that motion, the phonons' mean energy is 61 meV, and so the Huang–Rhys factor is 15. That makes the band 0.56 eV wide at half its height in the cold, and 0.62 eV at 300 K. The two states' parabolas cross 2.2 eV up, which is the classical barrier to capture without light. Any error in HSE06's gap passes into these energies. Stiff modes rule the phonons' mean energy, so the Huang–Rhys factor is a lower bound. This isn't the light of a transition within Nb's own d or f shells, which wasn't calculated. The hole is taken from its band's edge, though by this method it first traps itself in this crystal, by 0.35 eV, which would lower the zero-phonon line by as much. In our tests in GaN, this method's emission peaks were 0.15 to 0.9 eV too low.", "Where Nb has a partly filled d or f shell, its levels are less sure, since r²SCAN misplaces such a shell. At a charge of −3 a state with two unpaired electrons lay lowest in PBEsol, but had some of its charge in a band. So the one that was kept, with no unpaired electrons, may be an excited state, and that charge more stable than it seems.", "O₂ is taken as no richer than at 1000 K and 1 bar, and all else is at 0 K. With the Fermi level less than 2.72 eV above the valence-band top its energy is below zero, so it would form until it had pushed the Fermi level back.", "At a charge of −2, where it isn't stable, the last carriers may be the band's own, which only so small a cell holds near the defect. Each charge's spin was chosen at a k-point that splits degenerate levels, and in PBEsol unless another came close there, so a higher one may be the true one. Only the nearest neighbours are listed, so longer bonds may be left out. HSE06 often makes so wide a gap too narrow, by a few tenths of an eV or, in the widest, by over 2 eV, so levels may lie further from one edge or both than is given, and one just inside the true gap may be missed. The edges' error also passes into the formation energies of charged states, and of those with a shallow or localised carrier.", "The remaining notes are on the crystal's structure and ground state.", "The crystal lies 116 meV per atom above another structure of this formula, a measured one (COD 1528988) in space group P2_1/c."]}, "run_times": {"this_property": ["Our DFT code, r²SCAN single point (12 atoms, 72 k-points): 4 s on 4 vCPUs (Intel Xeon 6975P-C).", "Our DFT code, HSE06 single point (12 atoms, 54 k-points): 21 s on 16 vCPUs (AMD EPYC).", "Our DFT code, r²SCAN single point with band energies (12 atoms, 250 k-points, bands at 4 k-points): 8 s on 4 vCPUs (AMD EPYC 9R45).", "Our DFT code, r²SCAN DFPT Γ-point phonons, permittivity and Born charges with their ground state (12 atoms, 72 k-points, further k-points of its own for the field's response): 21 s on 16 vCPUs (AMD EPYC).", "pydefect, finite-size charge corrections, 24 runs: 2 to 3 s each on 4 vCPUs, summing to 49 s.", "Our DFT code, r²SCAN single point, 6 runs (96 atoms, 1 k-point): from 54 s (charged cell) to 2.2 min (spin-polarised) on 4 vCPUs (Intel Xeon), summing to 8.8 min.", "Its runs, timed or not, include those on the perfect crystal, and any on an element, but not those behind its hull of competing phases."]}}